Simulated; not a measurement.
{"property": "binding energies and charge levels of a defect pair", "host": "quartz-type GeO₂", "formula": "GeO2", "space_group": "P3_121", "defect": "Al on a site of Ge next to Al on a site of Ge", "symbol": "Al_Ge–Al_Ge", "method": "The defects' values and the gaps are calculated by DFT, and not measured. The main ones are the hybrid HSE06's, with PBE0's and r²SCAN's beside them where those were obtained. The program is the DFT code, a plane-wave PAW code, at 420 eV, with one mean-value k-point in each supercell. In every functional the cell is held at r²SCAN's lattice, and the host's sites and the distances between them are r²SCAN's. At each charge r²SCAN relaxed many starts in the small cell (sites, bonds made or broken, spins and random moves), and the best of those in the main cell. HSE06 then relaxed the best few at the charges that might be stable, with further starts where a carrier might settle on one atom. PBE0, whose gap is wider, relaxed HSE06's lowest states again. Charged cells have Kumagai and Oba's correction (Phys. Rev. B 89, 195205), by our own code, with the static permittivity. Band edges are the perfect crystal's in the same functional, a hybrid's from a coarse mesh plus r²SCAN's change to a fine one, and they aren't shifted to the measured gap. As a check of the size, r²SCAN's lowest structures were relaxed again in the large cell. There is no spin–orbit coupling, dispersion term or vibrational energy. Each run's spin is collinear and fixed. Open shells with no net spin were tried only on dangling bonds in a covalent crystal, or where some moments had turned over by themselves. Holes on separate anions were mostly tried only with parallel spins, so their net spin is undecided.", "known_error": "Against 60 measured levels of pairs, most of them in Si and none a deep one in an oxide, this method's HSE06 missed by 0.09 eV on average and by at most 0.42, so close levels or spins may be in the wrong order, and 14 of the 60 came out metastable or at or beyond a band's edge. Against 18 measured binding energies HSE06 missed by 0.21 eV on average and by at most 0.74, nearly always binding too strongly. Other functionals' values weren't checked against measurements. Levels in wide-gap oxides and nitrides are probably less sure, since they move with the share of exact exchange. The large cell moved about 95% of r²SCAN's levels and bindings by 0.09 eV or less, though it tends to move a layered host's further. Searching 61 defects again, with three times the random moves, found a lower state in HSE06 for 5 of them, by 0.2 to 0.5 eV, and at 7 of 183 stable charges.", "definitions": "The two parts are nearest neighbours of their kinds of site, and an interstitial lies beside its partner or on an atom beside it. A binding energy is the separate parts' energy less the pair's, so it's positive where they attract. At a fixed charge the parts share it in the cheapest way that their counted states allow, which may leave a hole (h⁺) or an electron (e⁻) to the crystal. At a given Fermi level each has its own stable charge, and electrons come and go at that level. A neutral defect is the lowest of its neutral state and its charged ones with their carriers given to the crystal, at the band's edge or self-trapped. Each charge has the lowest sites, shape and spin that were found for it, so a level may join states on unlike sites. Levels are thermodynamic. Stable charges, structures and unlabelled values are HSE06's. A level at or just beyond an edge is of a localised state, and may lie inside the real gap, above all where HSE06's is too narrow. Another functional's values are for the same charges, from its own valence band, and may lie outside its own gap. They're left out where no such state was obtained in it, or its lowest isn't counted. A state isn't counted if a carrier has over 30% of its weight spread on the far half of the atoms, so shallow, hydrogen-like levels are missing, and such a donor or acceptor shows as charged across the gap. Nor is one in which the host breaks down at an extreme charge, by joining its anions with more holes than the parts bring or by further atoms leaving their sites, though most that have a milder charge's shape do count, as do most pairs with v_O at +2. Such states weren't searched in full. A state's energy is its cell's less the perfect cell's, with its electrons exchanged at the valence band's top and no reservoir for its atoms. Its nearest atoms are in Å from its middle. An atom's moment is the spin in its share of the cell, which can be a neighbour's dangling bond's. A small v is a vacancy.", "notes_with_values_in_HSE06_unless_they_name_another_method": ["Some of these results are doubtful; see the notes after them."], "band_gap_eV": {"HSE06": 5.47, "PBE0": 6.21, "r2SCAN": 4.22}, "binding_energies": {"at_fixed_charge": [{"reaction": "Al_Ge(0) + Al_Ge(+1) → Al_Ge–Al_Ge(+1)", "binding_eV": {"HSE06": 1.6, "r2SCAN": 0.6}}, {"reaction": "Al_Ge(-1) + Al_Ge(0) → Al_Ge–Al_Ge(-1)", "binding_eV": {"HSE06": 0.58, "PBE0": 0.59, "r2SCAN": 0.35, "r2SCAN_in_the_large_cell": 0.35}}, {"reaction": "Al_Ge(-1) + Al_Ge(-1) → Al_Ge–Al_Ge(-2)", "binding_eV": {"HSE06": -1.05, "PBE0": -1.05, "r2SCAN": -1.03, "r2SCAN_in_the_large_cell": -1.04}}], "by_fermi_level_in_HSE06": [{"fermi_level": "the host's own trapped hole's", "reaction": "Al_Ge(+1) + Al_Ge(+1) + e⁻ → Al_Ge–Al_Ge(+1)", "doubt": "Undecided, since in HSE06 it would move by +1.3 eV with the rearranged states that aren't counted.", "binding_eV": {"HSE06": 1.11}}, {"fermi_level": "mid-gap", "reaction": "Al_Ge(-1) + Al_Ge(-1) → Al_Ge–Al_Ge(-1) + e⁻", "binding_eV": {"HSE06": -0.7}}, {"fermi_level": "the conduction band's bottom", "reaction": "Al_Ge(-1) + Al_Ge(-1) → Al_Ge–Al_Ge(-2)", "binding_eV": {"HSE06": -1.05}}], "between_neutral_defects_in_HSE06": {"binding_eV": {"HSE06": 0.6}, "with_their_carriers_in_the_crystal": []}}, "stable_charges_in_HSE06": [1, -1, -2], "charge_transition_levels": [{"transition": "(+1/-1)", "above_valence_band_eV": {"HSE06": 1.49, "r2SCAN": 0.5}, "below_conduction_band_in_HSE06_eV": 3.98}, {"transition": "(-1/-2)", "above_valence_band_eV": {"HSE06": 3.08, "PBE0": 3.48, "r2SCAN": 2.22, "r2SCAN_in_the_large_cell": 2.23}, "below_conduction_band_in_HSE06_eV": 2.38}], "levels_of_metastable_charges_between": [{"transition": "(+1/0)", "above_valence_band_eV": {"HSE06": 1.51, "r2SCAN": 0.38}, "below_conduction_band_in_HSE06_eV": 3.95}, {"transition": "(0/-1)", "above_valence_band_eV": {"HSE06": 1.47, "PBE0": 1.86, "r2SCAN": 0.62, "r2SCAN_in_the_large_cell": 0.63}, "below_conduction_band_in_HSE06_eV": 4.0}], "parts_alone": {"Al_Ge": {"stable_charges_in_HSE06": [1, 0, -1], "charge_transition_levels": [{"transition": "(+1/0)", "above_valence_band_eV": {"HSE06": 0.51, "PBE0": 0.91, "r2SCAN": -0.09, "r2SCAN_in_the_large_cell": -0.08}, "below_conduction_band_in_HSE06_eV": 4.95}, {"transition": "(0/-1)", "above_valence_band_eV": {"HSE06": 1.45, "PBE0": 1.84, "r2SCAN": 0.84, "r2SCAN_in_the_large_cell": 0.84}, "below_conduction_band_in_HSE06_eV": 4.02}]}}, "states": [{"method": "HSE06", "charge": 1, "stable_for_fermi_levels_eV": [0.0, 1.49], "net_spin_μB": 1, "structure": "One O lies between the sites, with 1 O at 1.30 Å and 1 Ge at 1.98 Å. One Al lies on a 4-fold site of Ge, with 4 O at 1.68 to 1.98 Å. One Al lies between the sites, with 4 O at 1.68 to 1.86 Å and 1 Ge at 2.57 Å. A 4-fold site of Ge is empty, 1.46 Å from the O, 3.16 Å from the Al and 1.79 Å from the Al. A 2-fold site of O is empty, 1.49 Å from the O, 4.37 Å from the Al and 3.51 Å from the Al. The two empty sites are 1.74 Å apart. Its largest moments, in μB, are 0.49 on O and 0.48 on O.", "energy_eV": {"HSE06": 7512.939}, "of_which_Kumagai_Oba_correction_eV": 0.154, "nearest_atoms": ["O -0.49 0.68 -0.77", "Al 1.39 -1.52 -1.40", "Al 0.61 -1.05 1.45", "O 0.72 0.31 -1.04", "O 1.16 0.50 1.81", "O 0.45 -2.27 -2.58", "O 3.01 -1.29 -1.84", "O -1.11 -1.21 1.22", "O 1.36 -2.25 0.26", "Ge -0.93 2.48 -1.47", "O 0.48 -2.11 2.97", "O -1.52 3.62 -0.37"], "next_state_found": {"method": "HSE06", "higher_by_eV": {"HSE06": 1.21}, "net_spin_μB": 1, "structure": "One Al lies 0.52 Å from a 4-fold site of Ge, with 4 O at 1.67 to 1.87 Å. One Al lies 0.70 Å from a 4-fold site of Ge, with 4 O at 1.69 to 1.91 Å. Those two atoms are 3.30 Å apart. Of the host's other atoms, these have drawn together: O–O from 2.88 to 1.49 Å. Its largest moments, in μB, are 0.83 on O."}}, {"method": "HSE06", "charge": 0, "stable_for_fermi_levels_eV": null, "net_spin_μB": 0, "structure": "One O lies between the sites, with 1 O at 1.44 Å and 1 Ge at 1.81 Å. One Al lies on a 4-fold site of Ge, with 4 O at 1.69 to 1.86 Å. One Al lies between the sites, with 5 O at 1.71 to 2.24 Å and 1 Ge at 2.71 Å. A 4-fold site of Ge is empty, 1.52 Å from the O, 3.14 Å from the Al and 1.39 Å from the Al. A 2-fold site of O is empty, 1.50 Å from the O, 4.31 Å from the Al and 3.13 Å from the Al. The two empty sites are 1.74 Å apart.", "energy_eV": {"HSE06": 7514.452}, "of_which_Kumagai_Oba_correction_eV": 0}, {"method": "HSE06", "charge": -1, "stable_for_fermi_levels_eV": [1.49, 3.08], "net_spin_μB": 1, "structure": "One Al lies on a 4-fold site of Ge, with 4 O at 1.72 to 1.84 Å. One Al lies on a 4-fold site of Ge, with 4 O at 1.72 to 1.83 Å. Those two atoms are 3.37 Å apart. Its largest moments, in μB, are 0.90 on O.", "energy_eV": {"HSE06": 7515.921}, "of_which_Kumagai_Oba_correction_eV": 0.377, "nearest_atoms": ["Al 1.34 -0.28 -0.99", "Al -1.34 0.28 0.99", "O 2.90 -0.47 -0.32", "O 0.65 -1.78 -1.47", "O -1.31 -0.77 2.35", "O -2.11 -0.36 -0.41", "O -1.89 1.83 1.50", "O 1.10 0.90 -2.22", "O 0.38 0.49 0.38"]}, {"method": "HSE06", "charge": -2, "stable_for_fermi_levels_eV": [3.08, 5.47], "net_spin_μB": 0, "structure": "One Al lies on a 4-fold site of Ge, with 4 O at 1.70 to 1.77 Å. One Al lies on a 4-fold site of Ge, with 4 O at 1.70 to 1.77 Å. Those two atoms are 3.06 Å apart.", "energy_eV": {"HSE06": 7519.005}, "of_which_Kumagai_Oba_correction_eV": 1.328, "nearest_atoms": ["Al 1.20 -0.25 -0.92", "Al -1.20 0.25 0.92", "O 0.42 0.41 0.44", "O 0.61 -1.81 -1.48", "O -1.92 1.77 1.43", "O 2.90 -0.48 -0.50", "O -2.13 -0.43 -0.42", "O 1.07 0.77 -2.36", "O -1.45 -0.81 2.31"]}], "search": {"charges_tried": [-4, -3, -2, -1, 0, 1, 2], "r2SCAN_relaxations_in_the_small_cell": 342, "r2SCAN_relaxations_in_the_main_cell": 41, "HSE06_relaxations": 37}, "host_crystal": {"lattice": "relaxed in r²SCAN", "primitive_cell_Å": ["4.9865 0.0000 0.0000", "-2.4932 4.3184 0.0000", "0.0000 0.0000 5.6772"], "atoms_Å": ["Ge 2.2495 0.0000 1.8924", "Ge -1.1247 1.9481 3.7848", "Ge 1.3685 2.3703 0.0000", "O -1.2737 3.0090 2.4028", "O 0.5242 1.7109 4.2952", "O 0.7495 3.9169 0.5104", "O 3.2427 0.4015 3.2744", "O 1.2196 1.3094 1.3820", "O 3.0174 2.6075 5.1668"], "static_permittivity_in_r2SCAN_xx_yy_zz": [5.9, 5.9, 6.0], "supercells": {"small": {"atoms": 72, "nearest_image_Å": 10.3}, "main": {"atoms": 126, "nearest_image_Å": 12.4, "matrix": [[0, 1, -2], [2, -1, 0], [-3, -2, 0]], "k_point": [0.23, 0.353, -0.208]}, "large": {"atoms": 270, "nearest_image_Å": 16}}}, "notes_on_the_results": {"notes_with_values_in_HSE06_unless_they_name_another_method": ["Al_Ge–Al_Ge(+1) has more of the host's atoms off their sites than at -2, so its further carriers may be held by the rearranged host as much as by the defect.", "Al_Ge–Al_Ge(+1) wasn't searched in full, and its shape wasn't carried to further charges.", "Al_Ge–Al_Ge(0) has more of the host's atoms off their sites than at -2, so its further carriers may be held by the rearranged host as much as by the defect.", "Al_Ge–Al_Ge(+2) has a state in which atoms of the host have joined or left their sites to take the further holes, which isn't counted. It would lie under the less positive charges for a Fermi level below 1.34 eV.", "In HSE06 the host traps a hole by itself, 0.03 eV from the band's edge, so a further one that a defect holds no more than 0.05 eV deeper isn't counted."]}, "run_times": ["search of many r²SCAN relaxations, four at a time, in the small cell, 8 runs (72 atoms): 362 to 2,996 s each on 16 vCPUs (AMD EPYC, Intel Xeon).", "r²SCAN relaxation, in the main cell, 42 runs: 32 to 415 s each on 8 vCPUs (AMD EPYC, Intel Xeon).", "HSE06 band edges, in the primitive cell (9 atoms): 16 s on 32 vCPUs (AMD EPYC).", "r²SCAN band edges, in the primitive cell, 2 runs (9 atoms): 5 to 15 s each on 32 vCPUs (AMD EPYC).", "HSE06 relaxation, in the main cell, 37 runs: 5 to 34 s each on one H100.", "r²SCAN relaxation, in the large cell, 5 runs: 4 to 9 s each on one H100.", "PBE0 relaxation, in the main cell, 5 runs: 5 to 14 s each on one H100.", "PBE0 band edges, in the primitive cell (9 atoms): 15 s on 32 vCPUs (AMD EPYC)."]}